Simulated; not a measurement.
{"property": "segregation of a dopant, solute or vacancy to a planar fault", "host": "Zr", "host_structure": "hcp", "fault": "I2 stacking fault on (0 0 0 1)", "guest": "Ta on a site of Zr", "series": ["Guests on sites of Zr at the I2 stacking fault on (0 0 0 1) in hcp Zr"], "definition": "A segregation energy is that of the cell with the guest at a site, less that with it at the reference, 11.6 Å from the fault's middle. A negative one means that the fault binds the guest.", "method": "r²SCAN, with plane waves and PAW, in a fixed periodic cell of 120 sites, in which the faults lie 26 Å apart and the guest 11.2 Å from its images. The learned potential PET-MAD, which knows no charge, relaxed 12 starts, with the guest or its neighbours pushed off each site. r²SCAN relaxed every atom, from each ideal site, keeping each start's symmetry. The plane waves faded out smoothly about a cutoff of 330 eV, with Gaussian smearing of 0.2 eV, and energies are taken to zero width. It was relaxed on 3×3×1 k-points, and its energy is on 6×6×2. The DFT code's search for lower electronic states ran on each final structure, on the coarser mesh, and included magnetic ones. PBEsol and RPBE repeated the main sites as single points on r²SCAN's structures, at 300 and 300 eV. The structures were scaled by 0.986 for PBEsol and 1.007 for RPBE, which brings the pure host to that functional's own volume. There is no spin–orbit coupling, and no vibration or temperature. Neighbours are listed out to 3.89 Å, or to 1.22 times the nearest one's distance if that is more.", "known_errors": "No segregation energy has been checked directly. The changes that they imply in an intrinsic fault's energy missed their check against four measured alloys of Cu and Ag, with 5 to 10% of solute: all fell, as measured, but the median error was 75% (8 mJ/m²), and the three of Cu fell too far. Wider or longer cells, or denser k-meshes, moved the energies of ten substitutional solutes in nonmagnetic elemental metals by 0.005 eV (5%) on average, and at most by 0.02. Larger cells weren't tried in compounds. A search with three times the starts and no symmetry changed one of 13 cases drawn at random, none of them an interstitial, by over 0.01 eV. That was Ni in TiN, by 0.06, which can leave its site in several directions. A metal's expansion is an estimate, corrected by the finer mesh's stress and a guessed stiffness, and can differ by 0.05 Å from its relaxed structure's.", "segregation_energy_on_the_site_nearest_the_fault's_middle_eV": {"r2SCAN": -0.145, "PBEsol": -0.097, "RPBE": -0.112}, "agreement": "The methods agree on the sign. They span 0.048, or 41% of their mean size.", "sites": [{"height_ang": -1.29, "segregation_energy_eV": {"r2SCAN": -0.145, "PBEsol": -0.097, "RPBE": -0.112}, "r2SCAN": {"without_the_guest": {"stacking": "cubic", "neighbours_ang": "6 Zr at 3.195, 6 Zr at 3.245"}, "neighbours_ang": "5 Zr at 3.128, 1 Zr at 3.144, 6 Zr at 3.193", "move_off_the_site_ang": 0.02, "segregation_on_the_coarser_mesh_eV": -0.135}}, {"height_ang": -3.88, "segregation_energy_eV": {"r2SCAN": -0.076, "PBEsol": -0.063, "RPBE": -0.063}, "r2SCAN": {"without_the_guest": {"stacking": "hexagonal", "neighbours_ang": "6 Zr at 3.195, 6 Zr at 3.245"}, "neighbours_ang": "4 Zr at 3.138, 2 Zr at 3.141, 6 Zr at 3.185", "move_off_the_site_ang": 0.01, "segregation_on_the_coarser_mesh_eV": -0.067}}, {"height_ang": -9.04, "segregation_energy_eV": {"r2SCAN": -0.007}, "r2SCAN": {"without_the_guest": {"stacking": "hexagonal", "neighbours_ang": "6 Zr at 3.185, 6 Zr at 3.245"}, "neighbours_ang": "6 Zr at 3.128, 6 Zr at 3.193", "move_off_the_site_ang": 0.01, "segregation_on_the_coarser_mesh_eV": -0.006}}, {"height_ang": -11.62, "role": "the reference", "stands_at_eV": 0.0, "r2SCAN": {"without_the_guest": {"stacking": "hexagonal", "neighbours_ang": "6 Zr at 3.187, 6 Zr at 3.245"}, "neighbours_ang": "6 Zr at 3.131, 6 Zr at 3.193", "move_off_the_site_ang": 0.0}}], "change_in_the_fault's_energy_for_each_percent_of_those_sites_mJ_per_m2": {"about": "It's an estimate for dilute guests spread at random, with no segregation. One part sums the energies on the 4 atomic planes of Zr nearest the fault, and is uncertain by about 0.5, from the reference alone. The other is from the clean fault's energies in the DFT code under biaxial strains of ±2%, as each per cent changes the lattice by −0.087%, taken as alike along all axes.", "r2SCAN": -8.5, "its_parts": {"from_the_sites": -7.8, "from_the_lattice": -0.7}}, "relaxation_volume_at_the_reference_from_the_cell's_pressure_r2SCAN_ang3": -6.1, "clean_fault_r2SCAN": {"energy_mJ_per_m2": 286, "expansion_along_the_normal_ang": 0.04, "volume_for_each_site_ang3": 23.54}, "perfect_crystal_r2SCAN": {"space_group": "P6_3/mmc (194)", "unstrained_cell_to_which_the_indices_refer": {"a_ang": 3.245, "b_ang": 3.245, "c_ang": 5.155, "alpha": 90.0, "beta": 90.0, "gamma": 120.0}, "bulk_modulus_at_fixed_shape_and_sites_GPa": 95}, "structures_r2SCAN": {"about": "The atoms are those nearest the guest, in Å from it, with z along the fault's normal.", "cell_ang": [[9.734, -5.62, 0.0], [0.0, 11.24, 0.0], [-1.622, -0.937, 25.819]], "at_a_height_of_-1.29_ang": ["Ta 0.000 0.000 0.000", "Zr 0.015 -1.835 2.531", "Zr -1.581 0.931 2.531", "Zr -1.564 -0.903 -2.555", "Zr 1.567 -0.903 -2.555", "Zr 0.002 1.808 -2.555", "Zr 1.613 0.931 2.533", "Zr -1.596 -2.765 -0.021", "Zr -3.192 0.000 -0.021", "Zr 1.597 2.766 -0.021", "Zr 3.194 0.000 -0.021", "Zr 1.599 -2.765 -0.021", "Zr -1.596 2.767 -0.021", "Zr -3.239 -1.870 2.582", "Zr 3.271 -1.871 2.584", "Zr 0.015 3.768 2.584", "Zr 0.002 -3.777 -2.603", "Zr -3.270 1.890 -2.603", "Zr 3.274 1.890 -2.603", "Zr 0.005 0.003 -5.189", "Zr -1.606 -0.927 5.154", "Zr 1.637 -0.926 5.154", "Zr 0.016 1.881 5.154", "Zr -1.611 -4.662 2.567", "Zr -4.843 0.936 2.567", "Zr 1.644 -4.662 2.567", "Zr -3.216 3.755 2.567", "Zr 3.250 -3.728 -2.593", "Zr -1.603 4.679 -2.593", "Zr 4.855 -0.948 -2.592"], "at_the_reference": ["Ta 0.000 0.000 0.000", "Zr 1.577 -0.913 2.545", "Zr 1.578 -0.911 -2.546", "Zr -0.002 1.822 2.545", "Zr 0.000 1.822 -2.546", "Zr -1.579 -0.912 -2.546", "Zr -1.581 -0.913 2.546", "Zr -1.586 -2.769 -0.001", "Zr -3.192 0.011 -0.001", "Zr 1.606 2.760 -0.001", "Zr 3.193 0.011 -0.001", "Zr 1.588 -2.771 -0.001", "Zr -1.606 2.761 -0.001", "Zr 3.263 1.884 2.580", "Zr 3.265 1.885 -2.580", "Zr -0.003 -3.771 2.580", "Zr -0.001 -3.771 -2.580", "Zr -3.267 1.883 2.580", "Zr -3.266 1.885 -2.580", "Zr -0.003 -0.001 5.156", "Zr 0.001 0.001 -5.163", "Zr 3.235 -3.736 2.567", "Zr 3.237 -3.735 -2.566", "Zr 4.853 -0.937 -2.566", "Zr -1.618 4.670 2.567", "Zr -1.616 4.671 -2.566", "Zr 1.615 4.671 -2.566", "Zr -4.855 -0.937 2.566", "Zr -3.239 -3.736 2.566", "Zr -4.864 -2.808 -0.001"]}, "run_times": ["r²SCAN relaxation of the perfect crystal, in the DFT code (2 atoms): 15 s on 8 vCPUs (AMD EPYC).", "r²SCAN relaxation of a fault, with single points of it and of the perfect crystal, in the DFT code (10 atoms): 122 s on 16 vCPUs (AMD EPYC).", "a search of a guest's sites and forms on the learned potential PET-MAD (120 atoms): 20 s on 16 vCPUs (Intel Xeon).", "r²SCAN runs of the wide cell without a guest, in the DFT code, 2 runs (120 atoms): 89 to 317 s each on 16 vCPUs (AMD EPYC, AMD EPYC 9755).", "r²SCAN relaxation and single point of a guest at one site, in the DFT code, 4 runs (120 atoms): 704 to 1,052 s each on 16 vCPUs (AMD EPYC, Intel Xeon).", "PBEsol search for the perfect crystal's volume, in the DFT code (2 atoms): 27 s on 8 vCPUs (Intel Xeon).", "PBEsol single points on r²SCAN's structures, in the DFT code, 3 runs (120 atoms): 505 to 1,439 s each on 16 vCPUs (AMD EPYC 9755, Intel Xeon, Intel Xeon 6975P-C).", "RPBE search for the perfect crystal's volume, in the DFT code (2 atoms): 25 s on 8 vCPUs (Intel Xeon).", "RPBE single points on r²SCAN's structures, in the DFT code, 3 runs (120 atoms): 502 to 1,235 s each on 16 vCPUs (AMD EPYC 9755, Intel Xeon)."]}